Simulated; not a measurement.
{"subject": "α-Ga₂O₃ with Nb on 3.12% of the Ga sites (1.3×10²¹ cm⁻³)", "series": ["Dopants on 3.12% of the Ga sites of α-Ga₂O₃ (1.3×10²¹ cm⁻³)", "Nb on Ga in α-Ga₂O₃"], "host": {"name": "α-Ga₂O₃", "space_group": "R-3c", "conventional_vectors_ang": {"a": [4.986, 0.0, 0.0], "b": [-2.493, 4.318, 0.0], "c": [0.0, 0.0, 13.444]}, "about": "Its lattice was relaxed beforehand in our DFT code, with r²SCAN.", "conduction_edge_at": "Γ", "valence_edge_at": "0.45 of the way from Γ to X"}, "cell": {"about": "One neutral dopant in a periodic cell with the undoped lattice, so the dopants form an ordered array, all of them substitutional, with no pairs, clusters or compensating defects. It doesn't show whether so much can be dissolved, or how much of it would be active in a real sample. In particular, one neutral dopant can't form a negative DX centre by taking another's electron.", "formula": "Ga31O48Nb", "nearest_dopants_apart_ang": 10.0, "vectors_ang": [[4.986, 8.635, 0.0], [4.986, -8.635, 0.0], [-4.986, -2.878, -8.962]]}, "structure": {"method": "r²SCAN in VASP 6.6.1 (our patched build), on a k-mesh of 3×3×3, through Γ, with our own optimiser. PBEsol first relaxed 6 starts with no symmetry in a cell of 80 atoms: the dopant on its site, with its neighbours moved out or in, with a bond broken in either of two ways, and shaken. r²SCAN then relaxed the lowest few there, each with the symmetry that it nearly had, and the best once more with no symmetry and a bond stretched. That search was repeated in a cell of 40 atoms, where free electrons cost more, and its best form, if new, was tried too. A form with less symmetry is taken only if it's lower by about 0.03 eV. In r²SCAN, a dopant whose valence differs from the replaced atom's began with a moment, and unless one is given lost it, or was lower without it. A hybrid's own relaxation, which wasn't run, might trap a carrier that this leaves free.", "known_error": "The search can miss a lower form for a dopant with two or more spare electrons. ", "site": "Ga site, beside 6 O", "point_group": "3", "keeps_the_site's_symmetry": true, "dopant's_move_ang": 0.01, "bonds_ang": ["O 2.061", "O 2.061", "O 2.061", "O 2.146", "O 2.146", "O 2.146"], "moment_bohr_magnetons": 1.93, "the_replaced_atom's_bonds_ang": ["O 1.927", "O 1.927", "O 1.927", "O 2.071", "O 2.071", "O 2.071"], "atoms_near_the_dopant_ang": ["Nb 0.000 0.000 0.000", "O -1.863 0.132 -0.872", "O 1.046 1.548 -0.872", "O 0.818 -1.679 -0.872", "O -0.756 -1.364 1.473", "O -0.803 1.337 1.473", "O 1.560 0.027 1.473", "Ga 0.000 0.000 2.901", "Ga 2.529 1.466 0.597", "Ga -2.534 1.457 0.598", "Ga 0.005 -2.923 0.598", "O -1.507 -2.875 -0.813", "O -1.737 2.743 -0.813", "O 3.244 0.132 -0.813", "Ga -2.519 -1.467 -1.664", "Ga -0.011 2.915 -1.664", "Ga 2.530 -1.448 -1.664", "O 1.733 -0.128 -3.051", "O -0.755 1.565 -3.051", "O -0.978 -1.437 -3.051", "Ga 2.493 1.460 -2.247", "Ga -2.511 1.429 -2.247", "Ga 0.018 -2.889 -2.247", "Ga -0.003 2.893 2.256", "Ga -2.504 -1.449 2.256", "Ga 2.507 -1.444 2.256", "O -3.472 -0.005 1.423", "O 1.732 3.009 1.423", "O 1.740 -3.004 1.423", "Ga 0.000 0.000 -3.883", "O 0.986 -1.439 3.666", "O 0.753 1.573 3.666", "O -1.739 -0.134 3.666"]}, "lattice_strain": {"method": "r²SCAN in VASP 6.6.1 (our patched build): the doped cell's stress, less the undoped cell's and corrected for the plane waves' cutoff and the forces left on its atoms, over the host's stiffness. This is the strain that would free the cell, to first order, averaged over the dopant's orientations. It includes the free carriers' own effect. The bands below are at the undoped lattice, and the gap's further change is the undoped host's under this strain, in r²SCAN.", "known_error": "Against measured lattices, for 17 dopants in Si, Ge, diamond, GaAs, GaSb and two oxides, the median error in the strain over the dopants' density was 0.25 Å³, or 9%, with every sign right, which passed our check. In those oxides, Nb's in SrTiO₃ was 1% too large, and Sn's in In₂O₃ 37% too small. It has no layered host. ", "mean_linear_strain_percent": 0.353, "by_axis_percent": {"across c": 0.356, "along c": 0.346}, "linear_strain_over_the_dopants'_density_ang3": 2.72, "gap's_further_change_eV": -0.119}, "bands": {"method": "Each method is a self-consistent run in VASP 6.6.1 (our patched build) on the structure above, with a Gaussian smearing of 0.08 eV and no spin–orbit coupling. Our own script unfolds its orbitals by projecting them on the host's Bloch states. A doped cell's band edge is where most of the weight of the host's edge state has gone, so the dopant's own states may lie in the gap beyond it. Where the dopant splits degenerate states, an edge or valley is the mean of those that fold onto one k-point of the cell. Changes are from the same cell with no dopant, and an edge's own shift is against the mean potential at the cores of the host's atoms beyond the dopant's neighbours. A share on an atom is that of the weight within all the atoms' spheres. Carriers count as free where over half of their orbital (or 35%, if that gives a whole number of them) lies on the host's few states nearest the edge, or nearly all on its nearest dozen, and the edge itself holds some. Two filled orbitals that share one such state evenly count as one. The plane waves reach 430 eV, with the PAW files Ga_d_GW, Nb_sv and O_GW. The undoped host's Fermi surface for that many carriers comes from fine k-meshes of its primitive cell, in the same method, at 0 K, and gives the rigid bands' values. The unfolded band's shift and slope at one pair of k-points then give the values with the dopant, and those with the same carriers in a uniform background in its place. Those points lie away from the array's Bragg planes, on HSE06's surface for the nearest of 0.5, 1, 2 or 3 carriers in the cell. An ordered array also slows an orbital just by mixing in the host's states that it folds nearby, as a random alloy wouldn't. So the slope is divided by that which the same mixture of up to 14 of the nearest would have in the rigid bands. The Fermi level and the edges keep the array's repulsion between those states, except among nearly level ones, whose mean is taken. The optical mass is ne²/ε₀ωp², with ωp unscreened, so a measured plasma edge lies lower by about √ε∞. It has no enhancement by phonons. None of these functionals has the carriers' dynamical screening, which narrows a real doped crystal's gap, and only the hybrid has part of their exchange. The array folds host states near the conduction edge onto each other, and the dopant's self-consistent potential mixes them. The scattering potential is the root-mean-square matrix element between those that first become nearly level, about 1.31 eV from the edge and 0.70 Å⁻¹ apart, times the cell's volume. Where a second band is nearly level at the same wavevector, the mean includes the element with it too, which may be zero by symmetry. In the Born approximation the rate of scattering between them goes as its square. It isn't a mobility, and says nothing of scattering between other states. It's left out where the dopant mixes them strongly with further levels. Levels are from the doped cell's valence edge, and their ranges are over the k-points that were run. The dopant's own are the states with over a quarter of their weight on it, within the energies that were looked at.", "known_error": "The masses missed our check against measured plasma energies: for 10 pairs of host and dopant, HSE06's median error was 32%, and the meta-GGAs' 19 to 34%. In HSE06, Mo in In₂O₃ got no mass, and counts as a miss. P in Ge was within 1%, Sn in In₂O₃ about 10% too light, C in GaAs 45% too heavy, and Nb in SrTiO₃ 65% too light. Two labs' masses for Al in ZnO themselves differ by a factor of 1.8. The rise of the absorption edge, or of the Fermi level over the valence edge, missed our check: for 10 donors in oxides and GaN, HSE06's was always above the measured one, by a median of 0.24 eV, or 82%, and the meta-GGAs' by 0.23 to 0.29 eV. It had the right order in 39 of the 41 pairs of one lab's samples that differ by over 0.05 eV. The gap's narrowing by carriers missed our check: for Si in β-Ga₂O₃ and Zn in GaAs, HSE06 gave only about 12% of that inferred from measurements, and the meta-GGAs about 5%. Which of a dopant's carriers are bound, and its own levels, weren't checked against measurements, and one dopant in a cell can't be a mixture of charge states. Mo on 6.25% of In₂O₃'s In sites has no free electrons here in HSE06, though measured Mo-doped films have 2 to 5×10²⁰ cm⁻³. In our tests on F in ZnO and Al in Si, a cutoff of 620 eV with finer grids moved the meta-GGAs' change of gap, Fermi level and mass by at most 1%. For Al in 54 atoms of Si, a finer k-mesh moved HSE06's by 3%, 1% and under 1%. The array's shape matters. For 147 dopants in two shapes of cell, scaled to one concentration, r²SCAN's change of gap differed by a median of 0.012 eV (28% of it), and for one in ten by over 0.04 eV, or more than its own size. Between two shapes of cell, for 120 donors and acceptors in r²SCAN, the dopant's effect on the Fermi level differed by a median of 0.006 eV (2% of its depth), and for one in ten by over 0.04 eV (9%). Its effect on the mass differed by under 4% of the mass for nine in ten. ", "HSE06, a screened hybrid": {"k_mesh": "2×2×2, shifted off Γ", "spin": "It was started with a moment, and the array's moments are all parallel. An edge's level is the two spins' mean.", "outcome": "It gives no free carriers.", "moment_bohr_magnetons": {"cell": 2.0, "in_the_dopant's_sphere": 1.52, "in_its_neighbours'": 0.04}, "undoped_gap_eV": 4.616, "gap_change_eV": 0.139, "conduction_edge": {"shift_eV": 0.105, "weight_kept_percent": 97, "on_the_dopant_percent": 0.3, "minority_spin_over_majority_eV": 0.018}, "valence_edge": {"shift_eV": -0.034, "weight_kept_percent": 97, "on_the_dopant_percent": 0.1, "minority_spin_over_majority_eV": 0.008}, "gap_between_the_cell's_filled_and_empty_bands_at_the_k_points_run_eV": 0.524, "conduction_band_at_the_level_that_one_electron_for_each_dopant_would_reach": {"slope_over_the_undoped_band's": 0.99, "with_only_the_seven_nearest_put_down_to_the_array": 0.98, "with_the_array's_own_slowing": 0.98, "weight_kept_percent": 96, "on_the_dopant_percent": 0.8, "mostly_in_its_shell": "d", "on_the_replaced_atom_when_undoped_percent": 1.6}, "scattering_potential_for_electrons_eV_ang3": 52.0, "impurity_bands_in_the_gap": [{"spin": "majority", "mean_eV": 4.21, "range_eV": [4.2, 4.22], "filled_percent": 100, "on_the_dopant_percent": 80, "on_its_neighbours_percent": 11, "can_hold_electrons": 2}], "dopant's_own_levels": [{"shell": "d", "lies": "in the gap", "spin": "majority", "mean_eV": 4.21, "range_eV": [4.2, 4.22], "filled_percent": 100, "on_the_dopant_percent": 80}, {"shell": "d", "lies": "in the conduction band", "spin": "majority", "mean_eV": 6.37, "range_eV": [6.34, 6.38], "filled_percent": 0, "on_the_dopant_percent": 79}, {"shell": "d", "lies": "in the conduction band", "spin": "minority", "mean_eV": 7.06, "range_eV": [6.9, 7.19], "filled_percent": 0, "on_the_dopant_percent": 64}, {"shell": "d", "lies": "in the conduction band", "spin": "minority", "mean_eV": 7.69, "range_eV": [7.63, 7.73], "filled_percent": 0, "on_the_dopant_percent": 62}], "energies_looked_at_eV": [-1.2, 8.3], "notes": ["The cell's own gap is narrower than that between these edges, since other states lie between them."]}, "r²SCAN, a meta-GGA": {"k_mesh": "3×3×3, through Γ", "spin": "It was started with a moment, and the array's moments are all parallel. An edge's level is the two spins' mean.", "outcome": "States that aren't host-like lie at the Fermi level and pin it, so each dopant gives about 0.12 free electrons to the host's conduction band, or 1.6×10²⁰ cm⁻³. That is our estimate of what the band holds once it has one Fermi level with those states, whose own levels are held fixed. The run's coarse k-mesh counts 0.07. It's more sensitive still to the dopant's bonds, which are r²SCAN's in every method. ", "moment_bohr_magnetons": {"cell": 1.93, "in_the_dopant's_sphere": 1.45, "in_its_neighbours'": 0.06}, "undoped_gap_eV": 3.513, "gap_change_eV": 0.137, "conduction_edge": {"shift_eV": 0.1, "weight_kept_percent": 96, "on_the_dopant_percent": 0.4, "minority_spin_over_majority_eV": 0.018}, "valence_edge": {"shift_eV": -0.037, "weight_kept_percent": 97, "on_the_dopant_percent": 0.1, "minority_spin_over_majority_eV": 0.006}, "free_electrons": {"with_the_dopant": {"fermi_level_above_the_conduction_edge_eV": 0.384, "fermi_level_above_the_valence_edge_eV": 4.035}, "undoped_with_rigid_bands": {"fermi_level_above_the_conduction_edge_eV": 0.384, "optical_mass_in_electron_masses": 0.301, "optical_mass_by_axis": {"across c": 0.298, "along c": 0.307}, "unscreened_plasma_energy_eV": 0.844, "states_at_the_fermi_level_per_eV_cm3": 6.6e+20}, "rigid_bands'_change_with_spin_orbit_coupling": {"fermi_level's_depth_eV": 0.0, "optical_mass_percent": 0}}, "dopant's_own_levels": [{"shell": "d", "lies": "in the conduction band", "spin": "majority", "mean_eV": 4.0, "range_eV": [3.99, 4.01], "filled_percent": 96, "on_the_dopant_percent": 79}, {"shell": "d", "lies": "in the conduction band", "spin": "majority", "mean_eV": 4.85, "range_eV": [4.81, 4.86], "filled_percent": 0, "on_the_dopant_percent": 80}, {"shell": "d", "lies": "in the conduction band", "spin": "minority", "mean_eV": 5.57, "range_eV": [5.44, 5.71], "filled_percent": 0, "on_the_dopant_percent": 67}, {"shell": "d", "lies": "in the conduction band", "spin": "minority", "mean_eV": 6.29, "range_eV": [6.19, 6.4], "filled_percent": 0, "on_the_dopant_percent": 64}], "energies_looked_at_eV": [-1.2, 7.2], "notes": ["We couldn't follow the unfolded band at the sampled k-points, where the dopant mixes strongly with it or another band crosses it, so it's given no mass, and its Fermi level takes the host's band as rigid beyond the edge."]}, "TASK, a meta-GGA made for band gaps": {"k_mesh": "3×3×3, through Γ", "spin": "It was started with a moment, and the array's moments are all parallel. An edge's level is the two spins' mean.", "outcome": "It gives no free carriers.", "moment_bohr_magnetons": {"cell": 2.0, "in_the_dopant's_sphere": 1.58, "in_its_neighbours'": -0.04}, "undoped_gap_eV": 4.579, "gap_change_eV": 0.135, "conduction_edge": {"shift_eV": 0.102, "weight_kept_percent": 96, "on_the_dopant_percent": 0.4, "minority_spin_over_majority_eV": 0.033}, "valence_edge": {"shift_eV": -0.033, "weight_kept_percent": 97, "on_the_dopant_percent": 0.1, "minority_spin_over_majority_eV": 0.004}, "gap_between_the_cell's_filled_and_empty_bands_at_the_k_points_run_eV": 0.208, "conduction_band_at_the_level_that_one_electron_for_each_dopant_would_reach": {"slope_over_the_undoped_band's": 0.99, "with_only_the_seven_nearest_put_down_to_the_array": 0.98, "with_the_array's_own_slowing": 0.97, "weight_kept_percent": 96, "on_the_dopant_percent": 0.8, "mostly_in_its_shell": "d", "on_the_replaced_atom_when_undoped_percent": 1.7}, "scattering_potential_for_electrons_eV_ang3": 45.0, "impurity_bands_in_the_gap": [{"spin": "majority", "mean_eV": 4.48, "range_eV": [4.47, 4.49], "filled_percent": 100, "on_the_dopant_percent": 80, "on_its_neighbours_percent": 10, "can_hold_electrons": 2}], "dopant's_own_levels": [{"shell": "d", "lies": "in the gap", "spin": "majority", "mean_eV": 4.48, "range_eV": [4.47, 4.49], "filled_percent": 100, "on_the_dopant_percent": 80}, {"shell": "d", "lies": "in the conduction band", "spin": "majority", "mean_eV": 5.4, "range_eV": [5.37, 5.44], "filled_percent": 0, "on_the_dopant_percent": 78}, {"shell": "d", "lies": "in the conduction band", "spin": "minority", "mean_eV": 6.76, "range_eV": [6.69, 6.83], "filled_percent": 0, "on_the_dopant_percent": 71}, {"shell": "d", "lies": "in the conduction band", "spin": "minority", "mean_eV": 7.33, "range_eV": [7.2, 7.42], "filled_percent": 0, "on_the_dopant_percent": 64}], "energies_looked_at_eV": [-1.2, 8.2], "notes": ["The cell's own gap is narrower than that between these edges, since other states lie between them."]}, "LAK, a meta-GGA made for gaps and bonding": {"k_mesh": "3×3×3, through Γ", "spin": "It was started with a moment, and the array's moments are all parallel. An edge's level is the two spins' mean.", "outcome": "It gives no free carriers.", "moment_bohr_magnetons": {"cell": 1.93, "in_the_dopant's_sphere": 1.48, "in_its_neighbours'": 0.06}, "undoped_gap_eV": 3.834, "gap_change_eV": 0.14, "conduction_edge": {"shift_eV": 0.103, "weight_kept_percent": 96, "on_the_dopant_percent": 0.4, "minority_spin_over_majority_eV": 0.02}, "valence_edge": {"shift_eV": -0.036, "weight_kept_percent": 97, "on_the_dopant_percent": 0.1, "minority_spin_over_majority_eV": 0.006}, "gap_between_the_cell's_filled_and_empty_bands_at_the_k_points_run_eV": -0.013, "conduction_band_at_the_level_that_one_electron_for_each_dopant_would_reach": {"slope_over_the_undoped_band's": 0.98, "with_only_the_seven_nearest_put_down_to_the_array": 0.98, "with_the_array's_own_slowing": 0.97, "weight_kept_percent": 95, "on_the_dopant_percent": 1.6, "mostly_in_its_shell": "d", "on_the_replaced_atom_when_undoped_percent": 1.7}, "scattering_potential_for_electrons_eV_ang3": 39.0, "dopant's_own_levels": [{"shell": "d", "lies": "in the gap", "spin": "majority", "mean_eV": 3.97, "range_eV": [3.96, 3.98], "filled_percent": 96, "on_the_dopant_percent": 80}, {"shell": "d", "lies": "in the conduction band", "spin": "majority", "mean_eV": 4.98, "range_eV": [4.95, 5.0], "filled_percent": 0, "on_the_dopant_percent": 79}, {"shell": "d", "lies": "in the conduction band", "spin": "minority", "mean_eV": 5.79, "range_eV": [5.71, 5.98], "filled_percent": 0, "on_the_dopant_percent": 72}, {"shell": "d", "lies": "in the conduction band", "spin": "minority", "mean_eV": 6.57, "range_eV": [6.49, 6.61], "filled_percent": 0, "on_the_dopant_percent": 68}], "energies_looked_at_eV": [-1.2, 7.5], "notes": ["The cell's own gap is negative, as its filled and empty bands overlap."]}, "agreement": "The methods disagree on the number of free carriers. At the undoped lattice the gap widens in HSE06, r²SCAN, TASK and LAK."}, "run_times": ["PBEsol relaxation of a doped cell in VASP, 6 runs (80 atoms): 439 to 867 s each on 16 vCPUs (AMD EPYC, Intel Xeon).", "r²SCAN relaxation of a doped cell in VASP, 8 runs (40 to 80 atoms): 712 to 7,606 s each on 32 vCPUs (AMD EPYC, Intel Xeon).", "PBEsol relaxation of a doped cell in VASP, 6 runs (40 atoms): 102 to 357 s each on 8 vCPUs (AMD EPYC, Intel Xeon).", "r²SCAN bands of the doped cell in VASP (80 atoms): 1,072 s on 32 vCPUs (Intel Xeon).", "r²SCAN bands of the undoped cell in VASP (80 atoms): 609 s on 32 vCPUs (AMD EPYC).", "TASK bands of the doped cell in VASP (80 atoms): 1,624 s on 32 vCPUs (AMD EPYC).", "TASK bands of the undoped cell in VASP (80 atoms): 518 s on 32 vCPUs (AMD EPYC).", "LAK bands of the doped cell in VASP (80 atoms): 1,072 s on 32 vCPUs (AMD EPYC).", "LAK bands of the undoped cell in VASP (80 atoms): 775 s on 32 vCPUs (Intel Xeon).", "HSE06 bands of the doped cell in VASP (80 atoms): 13,576 s on 32 vCPUs (AMD EPYC).", "HSE06 bands of the undoped cell in VASP (80 atoms): 6,828 s on 32 vCPUs (AMD EPYC).", "r²SCAN stress of the doped cell in VASP (80 atoms): 1,835 s on 32 vCPUs (AMD EPYC).", "r²SCAN stress of the undoped cell in VASP (80 atoms): 972 s on 16 vCPUs (AMD EPYC)."]}